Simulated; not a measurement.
{"material": "amorphous SiO₂/largely crystalline HfO₂ with an oxide layer of 75% Zr and 25% Gd", "family": "dipole layers between amorphous silica and largely crystalline hafnia", "design": {"dopant": "Gd", "codopant": "Zr", "share": 75}, "added_cations_1e14_per_cm2": {"Gd": 1.81, "Zr": 5.44}, "method": "Learned potentials made this structure. NEP89 quenched the two films, and PET-MAD relaxed them, and then, with every mass set to 25 u, melted the middle of the stack at 5000 K, held it at 3200 K for 4.5 ps, cooled it to 1400 K in 9 ps and then to 100 K, and relaxed it. r²SCAN in VASP at 420 eV (PAW, Γ point, dipole correction) then relaxed it for up to 12 steps, towards 0.12 eV/Å. Atoms tagged 0 stayed where the potentials put them, and those tagged 2 moved as one body. A threshold shift is the vacuum step of a blank, which is the same stack with a layer of HfO₂, less this stack's. The learned potential is poor for open 4f shells, so it melted Y in place of Gd, and only the DFT relaxation tells the two apart. There Gd is trivalent, with its 4f electrons held in the core, so their levels are left out of the gap. Our DFT code has no PAW file of Eu, Gd or Yb with 4f in the core, so VASP calculated these cells. The undoped ones are our DFT code's.", "check_against_measurements": "This method missed its check: for six elements, differences between mean shifts were 0.32 V off, where 0.25 was allowed and predicting no change gives 0.44. That supports a large change's direction, and not its size. The other quantities are unchecked. Measured with Gd alone, in other stacks: about −0.35 V from a cap of unknown dose, though +0.11 V without the gate's silicon overlayer (Caraveo-Frescas et al., Applied Physics Letters, 2012). No measured shift was compared for Zr.", "limits": "There is no silicon channel, gate metal or fixed charge, and the layer was put at the interface by hand. The potentials have no explicit long-range electrostatics. PET-MAD's energies favour large dipoles more than r²SCAN's do, so it probably exaggerates differences between layers. The slab's free faces can set its gap. The melt's height is fixed by an assumed volume for each oxide, which the added thickness mostly repeats.", "note": "This is one small glass. Its step scatters from glass to glass by 0.6 to 1.2 V, depending on the layer, so only the mean of many is a prediction. A state's shares are of its weight inside VASP's PAW spheres, and another division would give other shares.", "zero_of_the_shifts": "The blank only adds HfO₂ to HfO₂, which should shift nothing, yet its vacuum step lies 0.26 ± 0.05 V from that of the stack with no layer, for an unknown cause. So the zero of these shifts is unsure by about that much, and those from the blank were mostly more negative than the measured ones. This layer's mean shift is negative from the blank and positive from the stack with no layer, so the calculation doesn't show which way it moves a threshold.", "threshold_shift_of_all_cells_V": {"mean": -0.094, "standard_error": 0.072, "cells": 128, "mean_from_the_stack_with_no_layer": 0.171}, "r2SCAN": {"vacuum_step_hafnia_less_silica_eV": -2.702, "slab_gap_eV": 3.425, "highest_filled_state_shares": {"O": 0.91, "Si": 0.0, "Hf": 0.02, "Zr": 0.03, "Gd": 0.03}, "lowest_empty_state_shares": {"O": 0.13, "Si": 0.0, "Hf": 0.86, "Zr": 0.01, "Gd": 0.0}, "threshold_shift_V": 1.182, "largest_force_left_eV_per_angstrom": 0.072, "dopants": {"Gd": {"effective_coordination_number": 5.33, "oxygen_bond_angstrom": 2.267, "share_of_its_oxygens_on_Si": 0.42, "share_of_its_oxygens_on_Hf": 0.5}, "Zr": {"effective_coordination_number": 5.18, "oxygen_bond_angstrom": 2.084, "share_of_its_oxygens_on_Si": 0.36, "share_of_its_oxygens_on_Hf": 0.52}}, "Si_O_Si_bridges": 43, "oxygens_on_one_Si": 10, "O_O_bonds": 0}, "structure_from_the_learned_potentials": {"cell_angstrom": [10.5, 10.5, 30.0], "elements": "O Si O Si O O O Si O O Si Si O O Si Si O Si O Si O O O O O O Si O O Si Si O Si O O O O O O O O O Si O Si Si Si Si O O O O O O O O Si Si O O O O Si Si O O Si O O O O Si O O Hf O Hf O O O O O O O Hf Hf O Hf O O O O O O O O O O O Hf O Hf O O O Hf Hf O Hf O Hf O O O O Hf O O O O O Hf Hf Hf O Hf O Hf O O O O O Hf Hf O Hf Hf Hf O Hf O Hf O O Zr O O Zr O Gd O O O O Zr O O Zr O Zr O Zr O Gd O O", "tags": "10011010111001110001011000111001110010000001100101111000100010110011111012112111111111122212211122222221211122212221212122211111222121122221112211111111111111111111111", "positions_angstrom": [[5.737, 1.182, 12.223], [8.084, 5.656, 6.918], [2.458, 1.23, 8.114], [0.734, 0.956, 12.401], [4.167, 6.079, 10.204], [4.621, 7.228, 5.823], [2.139, 2.993, 10.235], [8.967, 0.831, 7.502], [1.944, 1.413, 15.978], [6.046, 9.11, 11.347], [1.774, 3.485, 11.754], [7.81, 8.662, 7.119], [7.625, 8.585, 8.752], [8.623, 6.519, 11.058], [3.233, 6.166, 11.534], [6.844, 9.553, 9.951], [8.011, 5.58, 8.546], [2.859, 3.557, 6.085], [8.404, 7.239, 6.591], [8.042, 7.718, 14.628], [5.014, 1.647, 7.56], [6.615, 7.087, 15.069], [9.821, 1.735, 12.118], [6.356, 9.006, 6.487], [0.539, 3.223, 8.282], [4.599, 8.04, 8.286], [6.843, 1.775, 11.196], [9.219, 4.082, 10.18], [8.04, 4.716, 16.688], [5.016, 5.669, 6.237], [3.93, 6.607, 8.712], [7.602, 0.438, 10.558], [1.266, 7.368, 9.56], [0.246, 4.024, 12.066], [9.648, 1.973, 6.553], [4.716, 5.544, 7.815], [0.925, 0.297, 10.952], [10.43, 6.488, 9.27], [6.643, 5.344, 6.153], [5.637, 10.237, 9.076], [2.336, 6.854, 8.47], [2.965, 3.714, 7.696], [6.07, 1.26, 8.707], [7.768, 2.931, 11.853], [5.419, 10.12, 12.522], [10.417, 3.417, 6.764], [4.815, 8.59, 6.757], [9.14, 7.817, 11.903], [9.85, 0.458, 8.796], [9.318, 9.081, 10.845], [7.973, 8.032, 13.034], [1.9, 2.109, 12.668], [1.916, 7.006, 11.011], [3.967, 4.629, 5.49], [7.546, 1.38, 8.06], [0.984, 8.976, 9.362], [5.953, 0.404, 15.288], [3.644, 0.997, 6.972], [3.87, 9.921, 6.542], [9.304, 4.615, 6.533], [2.763, 4.686, 12.077], [1.226, 3.705, 5.781], [9.099, 5.66, 9.754], [9.384, 3.221, 11.563], [8.76, 9.914, 6.714], [3.258, 1.998, 5.725], [10.422, 9.99, 9.985], [6.16, 9.866, 13.994], [6.002, 2.333, 9.921], [9.256, 6.675, 15.016], [6.169, 9.885, 16.532], [2.073, 2.758, 8.648], [0.048, 2.115, 18.457], [3.218, 9.104, 22.688], [10.062, 1.588, 20.347], [7.982, 5.454, 20.256], [1.466, 7.99, 22.974], [5.209, 2.47, 20.902], [1.41, 8.157, 20.884], [1.391, 2.564, 20.83], [10.192, 7.322, 18.935], [8.643, 7.796, 20.894], [6.277, 3.353, 18.627], [5.298, 5.306, 20.867], [3.132, 8.935, 20.045], [3.394, 5.765, 20.395], [5.817, 6.354, 18.609], [10.217, 0.076, 24.077], [8.465, 4.174, 24.503], [4.964, 4.174, 24.51], [3.343, 3.915, 19.588], [8.468, 1.368, 24.452], [1.469, 9.428, 24.5], [4.768, 7.886, 20.864], [9.8, 9.882, 18.133], [1.369, 5.278, 20.42], [10.216, 9.104, 22.687], [8.465, 9.426, 24.503], [4.966, 6.617, 24.453], [3.218, 5.324, 24.079], [10.213, 1.327, 22.492], [3.218, 0.073, 24.079], [1.463, 6.618, 24.446], [8.377, 2.717, 20.837], [1.462, 1.37, 24.449], [10.129, 9.06, 20.009], [9.965, 5.995, 20.368], [7.926, 7.351, 17.48], [6.717, 0.074, 24.079], [3.219, 3.854, 22.688], [8.465, 2.738, 22.977], [10.064, 4.808, 18.638], [6.712, 3.855, 22.689], [3.218, 1.327, 22.497], [4.967, 9.425, 24.506], [1.341, 3.778, 18.793], [6.711, 6.578, 22.497], [2.464, 9.423, 18.246], [6.714, 9.106, 22.687], [2.707, 1.761, 18.412], [10.216, 6.576, 22.492], [8.465, 7.989, 22.976], [6.715, 5.323, 24.081], [1.168, 0.418, 17.639], [4.423, 0.096, 20.126], [2.644, 7.828, 16.846], [0.814, 6.96, 16.486], [6.661, 3.931, 20.395], [1.469, 4.176, 24.502], [3.218, 6.577, 22.495], [4.97, 1.368, 24.455], [4.5, 1.164, 15.2], [8.468, 6.615, 24.447], [3.361, 1.897, 20.298], [6.706, 0.38, 20.142], [10.217, 3.852, 22.688], [4.966, 7.987, 22.978], [1.468, 2.738, 22.975], [10.217, 5.324, 24.076], [3.125, 7.135, 18.945], [6.622, 7.108, 20.222], [6.819, 9.046, 19.373], [4.965, 2.737, 22.979], [6.715, 1.329, 22.495], [3.756, 9.263, 15.921], [0.388, 8.167, 14.668], [10.479, 7.708, 12.76], [3.904, 9.805, 12.994], [9.55, 6.191, 17.141], [7.091, 1.553, 15.483], [3.534, 2.824, 16.554], [8.748, 0.023, 20.595], [2.042, 4.229, 17.089], [1.01, 0.092, 20.031], [1.148, 9.552, 16.095], [7.162, 2.936, 16.936], [0.853, 10.383, 13.601], [5.522, 3.95, 16.264], [2.686, 10.449, 14.744], [4.139, 6.741, 12.677], [7.852, 9.423, 17.405], [7.315, 0.986, 18.41], [6.084, 5.926, 16.736], [8.625, 9.028, 15.453], [4.586, 7.844, 14.322], [4.227, 6.634, 16.252], [2.291, 7.886, 14.55]]}, "structure_after_r2SCAN": {"cell_angstrom": [10.5, 10.5, 30.0], "elements": "O Si O Si O O O Si O O Si Si O O Si Si O Si O Si O O O O O O Si O O Si Si O Si O O O O O O O O O Si O Si Si Si Si O O O O O O O O Si Si O O O O Si Si O O Si O O O O Si O O Hf O Hf O O O O O O O Hf Hf O Hf O O O O O O O O O O O Hf O Hf O O O Hf Hf O Hf O Hf O O O O Hf O O O O O Hf Hf Hf O Hf O Hf O O O O O Hf Hf O Hf Hf Hf O Hf O Hf O O Zr O O Zr O Gd O O O O Zr O O Zr O Zr O Zr O Gd O O", "tags": "10011010111001110001011000111001110010000001100101111000100010110011111012112111111111122212211122222221211122212221212122211111222121122221112211111111111111111111111", "positions_angstrom": [[5.766, 1.276, 12.207], [8.084, 5.656, 6.918], [2.458, 1.23, 8.114], [0.777, 0.973, 12.379], [4.176, 6.064, 10.199], [4.621, 7.228, 5.823], [2.144, 3.018, 10.234], [8.967, 0.831, 7.502], [2.029, 1.599, 15.929], [6.085, 9.166, 11.366], [1.815, 3.504, 11.754], [7.81, 8.662, 7.119], [7.625, 8.585, 8.752], [8.651, 6.556, 11.077], [3.252, 6.167, 11.53], [6.866, 9.576, 9.944], [8.011, 5.58, 8.546], [2.859, 3.557, 6.085], [8.404, 7.239, 6.591], [8.137, 7.864, 14.631], [5.014, 1.647, 7.56], [6.729, 7.21, 15.091], [9.867, 1.758, 12.131], [6.356, 9.006, 6.487], [0.539, 3.223, 8.282], [4.599, 8.04, 8.286], [6.877, 1.836, 11.168], [9.262, 4.118, 10.194], [8.179, 4.881, 16.693], [5.016, 5.669, 6.237], [3.93, 6.607, 8.712], [7.615, 0.478, 10.545], [1.267, 7.367, 9.554], [0.289, 4.038, 12.091], [9.648, 1.973, 6.553], [4.716, 5.544, 7.815], [0.953, 0.317, 10.933], [10.43, 6.488, 9.27], [6.643, 5.344, 6.153], [5.637, 10.237, 9.076], [2.336, 6.854, 8.47], [2.965, 3.714, 7.696], [6.07, 1.26, 8.707], [7.819, 2.964, 11.849], [5.475, 10.217, 12.504], [10.417, 3.417, 6.764], [4.815, 8.59, 6.757], [9.184, 7.868, 11.897], [9.85, 0.458, 8.796], [9.322, 9.124, 10.832], [8.036, 8.121, 13.036], [1.95, 2.115, 12.656], [1.918, 6.979, 11.004], [3.967, 4.629, 5.49], [7.546, 1.38, 8.06], [0.984, 8.976, 9.362], [6.037, 0.55, 15.251], [3.644, 0.997, 6.972], [3.87, 9.921, 6.542], [9.304, 4.615, 6.533], [2.82, 4.684, 12.109], [1.226, 3.705, 5.781], [9.093, 5.687, 9.76], [9.43, 3.245, 11.562], [8.76, 9.914, 6.714], [3.258, 1.998, 5.725], [10.44, 10.009, 9.97], [6.237, 9.992, 13.974], [6.022, 2.368, 9.897], [9.369, 6.849, 15.04], [6.246, 10.058, 16.523], [2.073, 2.758, 8.648], [0.187, 2.322, 18.394], [3.373, 9.338, 22.602], [10.203, 1.806, 20.271], [8.132, 5.679, 20.243], [1.62, 8.224, 22.888], [5.356, 2.693, 20.839], [1.572, 8.419, 20.82], [1.543, 2.784, 20.756], [10.343, 7.517, 18.927], [8.792, 8.03, 20.838], [6.452, 3.481, 18.592], [5.419, 5.469, 20.911], [3.295, 9.144, 19.966], [3.586, 5.967, 20.319], [5.923, 6.417, 18.67], [10.371, 0.31, 23.991], [8.62, 4.408, 24.417], [5.119, 4.408, 24.424], [3.501, 4.129, 19.494], [8.622, 1.602, 24.366], [1.623, 9.662, 24.415], [4.935, 8.097, 20.796], [9.93, 10.074, 18.082], [1.554, 5.512, 20.363], [10.37, 9.338, 22.602], [8.619, 9.66, 24.417], [5.12, 6.851, 24.367], [3.372, 5.558, 23.993], [10.368, 1.561, 22.406], [3.373, 0.307, 23.994], [1.618, 6.852, 24.36], [8.521, 2.943, 20.774], [1.617, 1.604, 24.363], [10.264, 9.273, 19.947], [10.13, 6.19, 20.335], [8.021, 7.521, 17.535], [6.871, 0.308, 23.993], [3.373, 4.088, 22.602], [8.619, 2.972, 22.891], [10.194, 4.988, 18.667], [6.867, 4.089, 22.603], [3.372, 1.561, 22.411], [5.121, 9.659, 24.42], [1.48, 3.986, 18.759], [6.865, 6.812, 22.411], [2.597, 9.642, 18.194], [6.868, 9.34, 22.601], [2.821, 1.993, 18.347], [10.37, 6.81, 22.407], [8.619, 8.223, 22.891], [6.869, 5.557, 23.995], [1.288, 0.606, 17.588], [4.547, 0.327, 20.041], [2.748, 8.012, 16.819], [0.899, 7.18, 16.536], [6.807, 4.169, 20.323], [1.623, 4.41, 24.417], [3.372, 6.811, 22.409], [5.124, 1.602, 24.369], [4.593, 1.322, 15.145], [8.622, 6.849, 24.361], [3.522, 2.128, 20.212], [6.87, 0.613, 20.073], [10.372, 4.086, 22.602], [5.121, 8.221, 22.892], [1.622, 2.972, 22.889], [10.372, 5.558, 23.99], [3.279, 7.364, 18.897], [6.791, 7.327, 20.163], [6.941, 9.272, 19.355], [5.12, 2.971, 22.894], [6.869, 1.563, 22.409], [3.85, 9.415, 15.845], [0.519, 8.292, 14.634], [10.537, 7.799, 12.748], [3.96, 9.91, 12.985], [9.661, 6.366, 17.149], [7.186, 1.694, 15.433], [3.618, 3.075, 16.449], [8.886, 0.251, 20.533], [2.1, 4.462, 17.041], [1.114, 0.317, 19.948], [1.284, 9.72, 16.054], [7.324, 3.082, 16.882], [0.936, 10.411, 13.588], [5.672, 4.117, 16.25], [2.787, 10.627, 14.702], [4.152, 6.782, 12.658], [7.953, 9.616, 17.369], [7.5, 1.146, 18.329], [6.195, 6.072, 16.756], [8.687, 9.196, 15.44], [4.683, 7.923, 14.276], [4.354, 6.804, 16.307], [2.397, 7.891, 14.597]]}, "run_times": ["melt and quench of 2 cells with the learned potential PET-MAD, 64 runs (167 atoms): 2,199 to 8,080 s each on 4 vCPUs (AMD EPYC, Intel Xeon).", "r²SCAN relaxation in VASP, 128 runs (167 atoms): 835 to 5,429 s each on 16 vCPUs (AMD EPYC, Intel Xeon).", "HSE06 single point in VASP, 4 runs (167 atoms): 1,705 to 3,071 s each on 16 vCPUs (AMD EPYC, Intel Xeon)."]}